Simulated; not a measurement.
{"formula": "Fr2PbBi2", "space_group": "C2/m", "property": "electric field gradients and quadrupole couplings", "method": {"name": "r²SCAN+rVV10", "program": "dft", "known_error": "In our tests on 74 crystals, 83 quadrupole couplings of various elements lay typically 10% from the measured ones, and within 25% four times in five, though small ones can be far off."}, "notes": ["The gradients are for atoms at rest. Vzz is the tensor's principal value of largest size. A coupling is the size of eQVzz/h, for the isotope's tabulated quadrupole moment Q (Stone, IAEA, INDC(NDS)-0833, 2021, and for Bi arXiv:2503.19488). A site's number counts its element's sites in the structure's order. The gradients are calculated with harder PAW data than usual, which can change the gradients at elements other than Bi by about a tenth.", "Spin–orbit coupling is left out, which can move the gradients at and beside Pb and Bi. In our tests it moved some heavy elements' by next to nothing, and Bi's in Bi₂Se₃ by over half.", "The remaining notes are on the crystal's structure and ground state.", "Nearly all the compounds of Fr from which the hull is built are copies of like elements' compounds, so a missing competing phase is likelier than usual."], "caution": "Some of these results are doubtful; see the notes after them.", "structure": {"cell": {"a": 13.42, "b": 6.15, "c": 12.878, "beta": 122.23}, "sites": [["Fr", "4i", 0.0231, 0, 0.1947], ["Fr", "4i", 0.1833, 0, 0.6028], ["Pb", "4i", 0.2775, 0, 0.1341], ["Bi", "4i", 0.3651, 0, 0.9526], ["Bi", "4i", 0.4858, 0, 0.6106]], "relaxed_in": "r²SCAN+rVV10", "starting_structure": "a guess, made by putting other elements into another crystal's structure, with its cell estimated from like compounds, by learned potentials and a fit to DFT's volumes"}, "values": {"sites": {"Fr1": {"Vzz_1e21_V_per_m2": 15.7, "asymmetry": 0.56}, "Fr2": {"Vzz_1e21_V_per_m2": 6.45, "asymmetry": 0.04}, "Pb": {"Vzz_1e21_V_per_m2": 11.4, "asymmetry": 0.81}, "Bi1": {"Vzz_1e21_V_per_m2": 44.2, "asymmetry": 0.66, "Vzz_axis": "at 46° to its shortest bond (to Pb)", "isotope": "209Bi", "quadrupole_coupling_size_MHz": 451, "highest_NQR_line_MHz": 72.5}, "Bi2": {"Vzz_1e21_V_per_m2": -86.4, "asymmetry": 0.81, "Vzz_axis": "along b", "isotope": "209Bi", "quadrupole_coupling_size_MHz": 882, "highest_NQR_line_MHz": 139}}}, "ground_state": {"method": "r²SCAN+rVV10", "program": "dft", "energy_above_hull_meV_per_atom": 35, "magnetic_order": "none"}, "notes_on_the_results": {"notes": ["By Löwdin's projections, Bi1's p orbital along the axis of Vzz holds 1.00 electrons, and the two across it 1.25 each on average; Bi2's p orbital along the axis of Vzz holds 1.66 electrons, and the two across it 1.12 each on average. These counts move charge from anions to cations, so they compare only between sites with like neighbours, and to about 0.03 electron. In our tests such counts followed large changes of a gradient, but not always those of about 10%.", "At Fr1, Fr2 and Pb, a coarser mesh of k-points may change the gradient by up to a quarter, or by 0.04 × 10²¹ V/m² where it is small.", "Where the asymmetry is near 1, Vzz's sign and axis say little.", "The remaining notes are on the crystal's structure and ground state.", "The ground state's bands, in r²SCAN+rVV10, touch or overlap only slightly, and that functional can close a real gap.", "Spin–orbit coupling takes the ground state's density of states at the Fermi level from 0.06 to 0.11 per eV per atom."]}, "run_times": {"this_property": ["r²SCAN+rVV10 single point with electric field gradients, 2 runs (10 atoms, 800 eV cutoff): 2.0 min (480 k-points) and 5.2 min (900 k-points) on 16 vCPUs (Intel Xeon).", "r²SCAN+rVV10 single point (10 atoms, 240 k-points): 1.7 min on 16 vCPUs (Intel Xeon).", "Together these used 2.4 vCPU-hours."]}}